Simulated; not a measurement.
{"formula": "Ba2ZnIn4Ga3", "space_group": "P-4m2", "property": "electric field gradients and quadrupole couplings", "method": {"name": "r²SCAN", "program": "dft", "known_error": "In our tests on 74 crystals, 83 quadrupole couplings of various elements lay typically 10% from the measured ones, and within 25% four times in five, though small ones can be far off."}, "notes": ["The gradients are for atoms at rest. Vzz is the tensor's principal value of largest size. A coupling is the size of eQVzz/h, for the isotope's tabulated quadrupole moment Q (Stone, IAEA, INDC(NDS)-0833, 2021). A site's number counts its element's sites in the structure's order.", "Spin–orbit coupling is left out, which can move the gradients at and beside In. In our tests it moved some heavy elements' by next to nothing, and Bi's in Bi₂Se₃ by over half."], "caution": "Some of these results are doubtful; see the notes after them.", "structure": {"cell": {"a": 4.769, "c": 11.444}, "sites": [["Ba", "2g", 0, 0.5, 0.2436], ["Zn", "1a", 0, 0, 0], ["In", "1c", 0.5, 0.5, 0.5], ["In", "1d", 0, 0, 0.5], ["In", "2g", 0, 0.5, 0.8751], ["Ga", "1b", 0.5, 0.5, 0], ["Ga", "2g", 0, 0.5, 0.6365]], "relaxed_in": "r²SCAN", "starting_structure": "a calculated one from the Alexandria database"}, "values": {"sites": {"Ba": {"Vzz_1e21_V_per_m2": 3.78, "asymmetry": 0.6, "isotope": "137Ba", "quadrupole_coupling_size_MHz": 21.6, "highest_NQR_line_MHz": 11.4}, "Zn": {"Vzz_1e21_V_per_m2": -4.19, "asymmetry": 0.0, "isotope": "67Zn", "quadrupole_coupling_size_MHz": 12.4, "highest_NQR_line_MHz": 3.71}, "In1": {"Vzz_1e21_V_per_m2": -8.83, "asymmetry": 0.0, "isotope": "115In", "quadrupole_coupling_size_MHz": 165, "highest_NQR_line_MHz": 27.5}, "In2": {"Vzz_1e21_V_per_m2": -9.26, "asymmetry": 0.0, "isotope": "115In", "quadrupole_coupling_size_MHz": 173, "highest_NQR_line_MHz": 28.8}, "In3": {"Vzz_1e21_V_per_m2": -1.76, "asymmetry": 0.02, "isotope": "115In", "quadrupole_coupling_size_MHz": 32.9, "highest_NQR_line_MHz": 5.48}, "Ga1": {"Vzz_1e21_V_per_m2": -5.26, "asymmetry": 0.0, "Vzz_axis": "along c", "isotope": "69Ga", "quadrupole_coupling_size_MHz": 21.7, "highest_NQR_line_MHz": 10.9}, "Ga2": {"Vzz_1e21_V_per_m2": -1.38, "asymmetry": 0.05, "Vzz_axis": "along c (towards a neighbouring In)", "isotope": "69Ga", "quadrupole_coupling_size_MHz": 5.7, "highest_NQR_line_MHz": 2.85}}}, "ground_state": {"method": "r²SCAN", "program": "dft", "energy_above_hull_meV_per_atom": 25, "magnetic_order": "none"}, "notes_on_the_results": {"notes": ["By Löwdin's projections, Ga1's p orbital along the axis of Vzz holds 0.78 electrons, and the two across it 0.72 each on average; Ga2's p orbital along the axis of Vzz holds 0.75 electrons, and the two across it 0.73 each on average. These counts move charge from anions to cations, so they compare only between sites with like neighbours, and to about 0.03 electron. In our tests an imbalance of under 0.2 electron followed the gradient poorly.", "At Ba, Zn, In1, In2 and In3, a coarser mesh of k-points may change the gradient by up to a quarter, or by 0.04 × 10²¹ V/m² where it is small."]}, "run_times": {"this_property": ["r²SCAN single point with electric field gradients, 2 runs (10 atoms): 19 s (726 k-points) and 37 s (1,440 k-points) on 16 vCPUs (AMD EPYC).", "r²SCAN single point (10 atoms, 384 k-points): 55 s on 4 vCPUs (AMD EPYC).", "Together these used 19 vCPU-minutes."]}}